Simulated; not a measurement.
{"formula": "NaAg2YBr6", "space_group": "R3", "property": "band gap", "method": {"name": "HSE06, without phonons or spin–orbit coupling, but for the values that name the coupling", "program": "dft", "known_error": "In our tests on 80 compounds of Cu or Ag, HSE06 missed the measured gap by 0.35 eV on average, and was usually too narrow."}, "notes": ["Coordinates of k are in the reciprocal axes of the conventional cell."], "values": {"band_gap_eV": 3.63, "gap_type": "indirect, but nearly direct", "valence_top_at": "zone-boundary point k = (0, 0.5, 1)", "conduction_bottom_at": "Γ", "least_direct_gap_eV": 3.64, "least_direct_gap_at": "Γ", "band_gap_with_spin_orbit_eV": 3.61}, "structure": {"cell": {"a": 7.094, "c": 19.67}, "sites": [["Na", "3a", 0, 0, 0], ["Ag", "3a", 0, 0, 0.1856], ["Ag", "3a", 0, 0, 0.6908], ["Y", "3a", 0, 0, 0.5048], ["Br", "9b", 0.0025, 0.346, 0.7604], ["Br", "9b", 0.0239, 0.673, 0.2588]], "relaxed_in": "r²SCAN+rVV10", "starting_structure": "a calculated one from the Alexandria database"}, "ground_state": {"method": "r²SCAN+rVV10", "program": "dft", "energy_above_hull_meV_per_atom": 18, "band_gap_eV": 2.82, "magnetic_order": "none"}, "notes_on_the_results": {"notes": ["The gap with spin–orbit coupling is HSE06's, less the 0.02 eV that the coupling takes from the gap in r²SCAN on this structure."]}, "run_times": {"this_property": ["HSE06 single point with band energies (10 atoms, 50 k-points, bands at 2 k-points): 19 s on 16 vCPUs (AMD EPYC).", "r²SCAN single point, 2 runs (10 atoms): 10 s (50 k-points) and 22 s (162 k-points) on 4 vCPUs (Intel Xeon).", "r²SCAN single point with band energies, 2 runs (10 atoms, 50 k-points): 15 s (bands at 10 k-points) and 22 s (bands at 41 k-points) on 4 vCPUs (Intel Xeon).", "r²SCAN+SOC single point with band energies (10 atoms, 50 k-points, with a search for the band edges over many further k-points): 33 s on 16 vCPUs (Intel Xeon).", "Together these used 18 vCPU-minutes.", "Of these, the runs added for a study of the band edges with spin–orbit coupling (methods run: r²SCAN, r²SCAN+SOC) used 13 vCPU-minutes.", "A calculation may also rest on runs that weren't added for it."]}}